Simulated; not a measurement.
{"formula": "La2Ti2O7", "space_group": "P2_1", "property": "orbital make-up of the electronic states", "method": {"name": "r²SCAN, with Löwdin's projections of the states", "program": "our DFT code", "known_error": "In our tests on 61 crystals, our DFT code and VASP agreed within 0.05 eV on a centre and 1 point on a share nine times in ten, but another choice of orbitals often changes a share by 10 to 60% of itself, and typically moves a centre by 0.1 eV, or by 0.3 for an early metal's d and 0.7 for a metal's p."}, "notes": ["Our DFT code projects the states on free atoms' orbitals, made orthogonal by Löwdin's method, and our own script averages over energy, so counts and shares are approximate.", "A shell's centre is the mean energy of the middle 80% of its filled states, over all its element's atoms, and its marks are the means around their 10% and 90% points. Its count includes its share of the bonds, so a formally empty shell has one too.", "What a shell has below the lowest energy that is counted, as in the 2s bands of N, O and F, is left out, so its count can be short.", "Energies are from the valence-band top, and states are counted down to −12 eV. A shell may have gaps between its marks, so its centre is a mean and needn't be a level. Weight in a distant band can pull a mark far out, and the centre too.", "The shares of the highest filled and the lowest empty state are means over any states that are degenerate with them. Those within 0.3 eV can differ, since a flatter band nearby can outweigh that state.", "The rest of the states lies in shells that aren't named, such as most elements' outer s, or in no orbital, as between the atoms. Most metals' empty p shells aren't projected on, so their neighbours' counts and shares take in part of that weight.", "The d shell of La is wide enough to take in part of the neighbours' states, so its weight in the filled states can be too high.", "The f shell of La is empty in the free atom, so its count is mixed in from other states, and its weight in the filled states depends much on the projection.", "r²SCAN puts the empty f levels of La too low, so their share of the lowest empty states can be too high.", "The remaining notes are on the crystal's structure and ground state.", "In a wide-gap oxide of Ti, V, Nb, Ta, Mo or W, the gap in r²SCAN is typically 0 to 15% below the measured edge of absorption, by our tests."], "values": {"filled_shells": {"La 5d": {"electrons_per_atom": 1.1, "centre_eV": -2.51, "lower_mark_eV": -3.7, "upper_mark_eV": -0.8}, "La 4f": {"electrons_per_atom": 0.2, "centre_eV": -1.41, "lower_mark_eV": -3.0, "upper_mark_eV": -0.3}, "Ti 3d": {"electrons_per_atom": 2.0, "centre_eV": -2.77, "lower_mark_eV": -3.7, "upper_mark_eV": -1.2}, "O 2p": {"electrons_per_atom": 4.8, "centre_eV": -1.88, "lower_mark_eV": -3.5, "upper_mark_eV": -0.4}}, "shares_within_0.3_eV_of_the_valence_band_top_percent": {"O 2p": 93, "La 5d": 2, "La 4f": 1, "Ti 3d": 1, "the rest": 3}, "shares_within_0.3_eV_of_the_conduction_band_bottom_percent": {"Ti 3d": 83, "O 2p": 9, "La 5d": 3, "La 4f": 3, "the rest": 1}, "shares_of_the_highest_filled_state_percent": {"O 2p": 94, "La 4f": 1, "La 5d": 1, "Ti 3d": 1, "the rest": 3}, "shares_of_the_lowest_empty_state_percent": {"Ti 3d": 85, "O 2p": 7, "La 5d": 5, "La 4f": 2, "the rest": 1}}, "structure": {"cell": {"a": 7.784, "b": 5.563, "c": 13.08, "beta": 98.58}, "sites": [["La", "2a", 0.1475, 0, 0.0819], ["La", "2a", 0.2267, 0.5901, 0.4026], ["La", "2a", 0.2792, 0.0959, 0.6148], ["La", "2a", 0.3504, 0.5433, 0.8892], ["Ti", "2a", 0.0319, 0.5842, 0.6193], ["Ti", "2a", 0.0774, 0.0534, 0.8225], ["Ti", "2a", 0.417, 0.5491, 0.1741], ["Ti", "2a", 0.4725, 0.0855, 0.379], ["O", "2a", 0.0333, 0.3305, 0.5177], ["O", "2a", 0.0297, 0.8954, 0.686], ["O", "2a", 0.0864, 0.7928, 0.9076], ["O", "2a", 0.1033, 0.3856, 0.7265], ["O", "2a", 0.1217, 0.2734, 0.9303], ["O", "2a", 0.1741, 0.6318, 0.1952], ["O", "2a", 0.2233, 0.0504, 0.3925], ["O", "2a", 0.2733, 0.6607, 0.5932], ["O", "2a", 0.3273, 0.0209, 0.8083], ["O", "2a", 0.3835, 0.278, 0.1028], ["O", "2a", 0.4033, 0.7633, 0.0611], ["O", "2a", 0.4381, 0.3998, 0.3154], ["O", "2a", 0.4761, 0.3298, 0.5197], ["O", "2a", 0.4897, 0.8915, 0.2705]], "relaxed_in": "r²SCAN", "starting_structure": "a measured one from the Crystallography Open Database"}, "ground_state": {"method": "r²SCAN", "program": "our DFT code", "energy_above_hull_meV_per_atom": 0, "magnetic_order": "none"}, "run_times": {"this_property": ["Our DFT code, r²SCAN single point with density of states (44 atoms, 60 k-points, 400-point k-mesh for the density of states): 6.7 min on 16 vCPUs (AMD EPYC)."]}}